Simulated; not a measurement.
{"formula": "BaAuGa", "space_group": "P2_13", "property": "surface energy and work function", "of": {"face": "(1 0 0)", "termination": "Ga, with Ba at 0.18 Å beneath it as cut"}, "method": {"name": "r²SCAN on a slab", "program": "dft", "known_error": "In our r²SCAN tests, work functions were 0.2 eV too low on average and up to 0.7 (37 faces of 16 crystals), and five elements' mean surface energies within 21% of measurement; compounds' are untested."}, "notes": ["The surface stress is rough: in our test on one face of a metal, it went from 0.8 to 1.9 N/m with the mesh and the thickness.", "The cut breaks 8.2 Ba–Au (3.35 to 3.51 Å), 8.2 Ba–Ba (4.27 Å), 8.2 Ba–Ga (3.60 Å) and 4.1 Au–Ga (2.52 Å) bonds per nm², for the two new faces together.", "The slab is bare and stoichiometric. A learned potential (PET-OMat) chose its cut and starting positions, from which r²SCAN relaxed it. A reconstruction may have been missed, and no other thickness was tried.", "The values leave out spin–orbit coupling."], "values": {"surface_energy_J_per_m2": 0.82, "work_function_eV": 2.89, "tensile_surface_stress_averaged_over_directions_N_per_m": 0.4, "outer_atoms_move_out_from_slab_middle_A": {"Ga": -0.05}}, "structure": {"cell": {"a": 6.969}, "sites": [["Ba", "4a", 0.1133, 0.1133, 0.1133], ["Au", "4a", 0.8359, 0.8359, 0.8359], ["Ga", "4a", 0.4119, 0.4119, 0.4119]], "relaxed_in": "r²SCAN", "starting_structure": "a calculated one from the Materials Cloud three-dimensional crystals database, as copied in the data set Massive Atomic Diversity", "slab": {"atoms": 24, "thickness_A": 13.9, "surface_cell": {"a": 6.97, "b": 6.97, "gamma": 90.0}}}, "ground_state": {"method": "r²SCAN", "program": "dft", "energy_above_hull_meV_per_atom": 0, "magnetic_order": "none"}, "notes_on_the_results": {"notes": ["Another cut of this face gives 0.77 J/m²."]}, "run_times": {"this_property": ["The learned potential PET-OMat, first guess at the structure, which DFT may not use (12 atoms): 9 s on 4 vCPUs (AMD EPYC).", "The learned potential PET-OMat, screening and relaxations of candidate slabs, 3 runs (at most 112 atoms): from 47 s (1 face) to 3.3 min (9 faces) on 16 vCPUs, summing to 5.8 min.", "r²SCAN relaxation in a fixed cell, 4 runs (cell with vacuum): from 66 s (24 atoms, 36 k-points, 5 steps) to 2.4 min (48 atoms, 18 k-points, 6 steps) on 16 vCPUs (AMD EPYC), summing to 6.5 min.", "r²SCAN single point, 7 runs: from 48 s (12 atoms, 672 k-points) to 1.9 min (48 atoms, 32 k-points, cell with vacuum) on 16 vCPUs (AMD EPYC), summing to 7.9 min.", "Together these used 5.4 vCPU-hours.", "These runs were for 4 cuts of its faces together."]}}